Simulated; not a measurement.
{"formula": "Pb5S2Br6", "space_group": "C2/m", "property": "orbital make-up of the electronic states", "method": {"name": "r²SCAN+rVV10, with Löwdin's projections of the states", "program": "our DFT code", "known_error": "In our tests on 61 crystals, our DFT code and VASP agreed within 0.05 eV on a centre and 1 point on a share nine times in ten, but another choice of orbitals often changes a share by 10 to 60% of itself, and typically moves a centre by 0.1 eV, or by 0.3 for an early metal's d and 0.7 for a metal's p."}, "notes": ["Our DFT code projects the states on free atoms' orbitals, made orthogonal by Löwdin's method, and our own script averages over energy, so counts and shares are approximate.", "A shell's centre is the mean energy of the middle 80% of its filled states, over all its element's atoms, and its marks are the means around their 10% and 90% points. Its count includes its share of the bonds, so a formally empty shell has one too.", "Energies are from the valence-band top, and states are counted down to −17 eV. A shell may have gaps between its marks, so its centre is a mean and needn't be a level. Weight in a distant band can pull a mark far out, and the centre too.", "The shares of the highest filled and the lowest empty state are means over any states that are degenerate with them. Those within 0.3 eV can differ, since a flatter band nearby can outweigh that state.", "The rest of the states lies in shells that aren't named, such as most elements' outer s, or in no orbital, as between the atoms.", "These states are calculated without spin–orbit coupling, which would split Br 4p and Pb 6p.", "The remaining notes are on the crystal's structure and ground state.", "Without spin–orbit coupling, the gap in r²SCAN+rVV10 of a halide of Tl or Pb is typically about 10% too narrow.", "With spin–orbit coupling a gap in r²SCAN+rVV10 is usually too narrow, so it needn't be nearer the real one than the gap without."], "caution": "The crystal's structure or ground state is in some doubt; see the notes after the results.", "values": {"filled_shells": {"Pb 6s": {"electrons_per_atom": 1.9, "centre_eV": -6.78, "lower_mark_eV": -8.7, "upper_mark_eV": -1.3}, "Pb 6p": {"electrons_per_atom": 1.5, "centre_eV": null, "lower_mark_eV": null, "upper_mark_eV": -1.0}, "S 3p": {"electrons_per_atom": 4.6, "centre_eV": -1.81, "lower_mark_eV": null, "upper_mark_eV": -0.5}, "Br 4p": {"electrons_per_atom": 5.4, "centre_eV": -2.1, "lower_mark_eV": -3.6, "upper_mark_eV": -1.0}}, "shares_within_0.3_eV_of_the_valence_band_top_percent": {"S 3p": 59, "Pb 6s": 15, "Br 4p": 12, "Pb 6p": 12, "the rest": 1}, "shares_within_0.3_eV_of_the_conduction_band_bottom_percent": {"Pb 6p": 72, "Pb 6s": 6, "S 3p": 6, "Br 4p": 5, "the rest": 11}, "shares_of_the_highest_filled_state_percent": {"S 3p": 62, "Pb 6s": 16, "Pb 6p": 11, "Br 4p": 9, "the rest": 2}, "shares_of_the_lowest_empty_state_percent": {"Pb 6p": 73, "Pb 6s": 7, "S 3p": 5, "Br 4p": 4, "the rest": 11}}, "structure": {"cell": {"a": 13.662, "b": 4.271, "c": 14.028, "beta": 99.52}, "sites": [["Pb", "2a", 0, 0, 0], ["Pb", "4i", 0.1193, 0, 0.4555], ["Pb", "4i", 0.2099, 0, 0.7722], ["S", "4i", 0.2792, 0, 0.6017], ["Br", "4i", 0.1268, 0, 0.1966], ["Br", "4i", 0.3659, 0, 0.06], ["Br", "4i", 0.4242, 0, 0.3467]], "relaxed_in": "r²SCAN+rVV10", "starting_structure": "a calculated one, made by putting other elements into a structure from the Materials Project or the Crystallography Open Database and relaxing it with the learned potential PET-OMat"}, "ground_state": {"method": "r²SCAN+rVV10", "program": "our DFT code", "energy_above_hull_meV_per_atom": 14, "magnetic_order": "none"}, "notes_on_the_results": {"notes": ["Part of Pb 6p lies far down, among the s bands, which pull its lower mark down to −13.2 eV, and can pull its centre too, which comes out at −3.74 eV, so neither is given as a value.", "Part of S 3p lies far down, among the s bands, which pull its lower mark down to −5.6 eV, so that isn't given as a value.", "The remaining notes are on the crystal's structure and ground state.", "The crystal's relaxation moved far from the starting structure."]}, "run_times": {"this_property": ["Our DFT code, r²SCAN+rVV10 single point with density of states (13 atoms, 108 k-points, 784-point k-mesh for the density of states): 80 s on 16 vCPUs (Intel Xeon)."]}}